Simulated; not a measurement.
{"formula": "WFe4Pt", "space_group": "F-43m", "property": "relaxed structure and formation energy", "method": {"name": "r²SCAN", "program": "dft", "known_error": "On magnetic metals in our tests, it missed measured formation enthalpies by 0.08 eV per atom and volumes by 2% on average. Its competing phases and elements may have used any of our builds. Put on one zero, their energies agreed within 0.13 meV per atom in nine of ten, but about one magnetic run in fifty ended in another state."}, "notes": ["A learned potential took the relaxation's first steps, and DFT finished it. No distortion of lower symmetry was looked for, except any that an order of spins or orbitals brings, so the crystal may be unstable against one.", "The values with spin–orbit coupling rest on a further run, with no atom moved and the spins started along c. All the others leave it out.", "The hull is built from a list of measured and predicted phases of these elements, in the same method. Most of those were relaxed by a learned potential and then loosely by DFT, which in a few left the potential's cell as it was.", "In our tests the cohesive energies of 22 transition metals missed by 0.4 eV per atom on average, and a compound carries its elements' errors in proportion.", "The states at the Fermi level are averaged over about 0.1 eV.", "The formation energy is relative to bcc W, ferromagnetic bcc Fe and fcc Pt.", "Our list of phases has no other structure of this formula, so none was compared.", "r²SCAN puts the magnetic metals Cr, Fe and Co too low in energy beside many of their compounds, so one that has been made can seem unstable, most of all where that element is among its competing phases. In our tests, the formation energies of CoSb, Co₂P, Zr₂Co, HfCo₂, FeGe, FeSi and Cr₃Si lay about 0.1 to 0.2 eV per atom above measured ones, but those of Pt's alloys with Cr or Fe (CrPt₃, FePt, FePt₃ and Fe₃Pt) lay about as far below.", "The magnetic orders were compared without spin–orbit coupling, which is strong on W, and can change which is lowest.", "r²SCAN can give a metal moments that are too large, or that the real one lacks, and can choose the wrong order."], "structure": {"cell": {"a": 6.724}, "sites": [["W", "4a", 0, 0, 0], ["Fe", "16e", 0.6258, 0.6258, 0.6258], ["Pt", "4c", 0.25, 0.25, 0.25]], "relaxed_in": "r²SCAN", "before_relaxation": {"source": "a calculated one from the Alexandria database", "space_group": "F-43m", "cell": {"a": 6.679}, "sites": [["W", "4a", 0, 0, 0], ["Fe", "16e", 0.6247, 0.6247, 0.6247], ["Pt", "4c", 0.25, 0.25, 0.25]]}}, "values": {"formation_energy_eV_per_atom": 0.0, "energy_above_hull_meV_per_atom": 148, "cohesive_energy_eV_per_atom": 5.39, "band_gap_eV": 0.0, "states_at_fermi_level_per_eV_per_atom": 0.7, "unenhanced_sommerfeld_coefficient_mJ_per_K2_per_mol_of_atoms": 1.64, "density_g_per_cm3": 13.16, "volume_Å3_per_atom": 12.67, "magnetic_order": "ferrimagnetic", "kind_of_order_is_decided_in_this_method": true, "net_moment_μB_per_formula_unit": 8.66, "formation_energy_with_spin_orbit_eV_per_atom": 0.009, "band_gap_with_spin_orbit_eV": 0.0, "states_at_fermi_level_with_spin_orbit_per_eV_per_atom": 0.79, "dimensions_of_bonding": 3, "is_polar": false, "nearest_neighbours_Å": {"Fe–Fe": 2.36, "Fe–Pt": 2.79, "W–Fe": 2.79}, "neighbours": {"W": "12 Fe at 2.79 Å and 4 Pt at 2.91 Å", "Fe": "6 Fe (3 at 2.36 and 3 at 2.39 Å), 3 W at 2.79 Å and 3 Pt at 2.79 Å [icosahedron]", "Pt": "12 Fe at 2.79 Å and 4 W at 2.91 Å"}, "lowest_mixture_of_other_formulas": [{"formula": "Fe5Pt", "space_group": "Cmmm", "share_of_atoms": 0.5, "formation_energy_eV_per_atom": -0.16, "structure_is_from": "Alexandria"}, {"formula": "Fe3Pt", "space_group": "Pm-3n", "share_of_atoms": 0.333, "formation_energy_eV_per_atom": -0.207, "structure_is_from": "Alexandria"}, {"formula": "W", "share_of_atoms": 0.167}], "energy_above_that_mixture_meV_per_atom": 148}, "notes_on_the_results": {"notes": ["The Fe₃Pt in the mixture lies 52 meV per atom below a measured form, which is in space group Pm-3m (COD 1523353)."]}, "run_times": {"relaxation_and_ground_state": ["The learned potential PET-OMat, first guess at the structure, which DFT may not use (6 atoms): 10 s on 4 vCPUs (AMD EPYC).", "r²SCAN single point (6 atoms, 5×5×5 k-mesh, spin-polarised): 9 s on 4 vCPUs (AMD EPYC).", "r²SCAN relaxation (6 atoms, 8×8×8 k-mesh, spin-polarised, 5 steps): 19 s on 4 vCPUs (AMD EPYC).", "r²SCAN relaxation (6 atoms, 8×8×8 k-mesh, spin-polarised, 10 steps): 26 s on 16 vCPUs (AMD EPYC).", "r²SCAN single point, 13 runs: from 5 s (6 atoms, 8×8×8 k-mesh, light settings) to 50 s (6 atoms, 1,152 k-points, spin-polarised) on 4 vCPUs (AMD EPYC), summing to 4.7 min.", "r²SCAN single point (12 atoms, 256 k-points, spin-polarised, light settings): 17 s on 16 vCPUs (AMD EPYC).", "r²SCAN single point with band energies (6 atoms, 11×11×11 k-mesh, bands at 108 k-points, spin-polarised): 27 s on 4 vCPUs (AMD EPYC).", "r²SCAN single point with density of states (6 atoms, 6×6×6 k-mesh, 12×12×12 k-mesh for the density of states, spin-polarised): 16 s on 4 vCPUs (AMD EPYC).", "r²SCAN+SOC single point with density of states (6 atoms, 6×6×6 k-mesh, 12×12×12 k-mesh for the density of states): 23 s on 16 vCPUs (AMD EPYC).", "Together these used 42 vCPU-minutes."]}}